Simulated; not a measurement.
{"material": "amorphous Al₀.₆Hf₀.₄O₁.₇ on SiGe", "family": "amorphous insulators on silicon, germanium and other cubic channels", "design": {"channel": "SiGe", "host": "Al", "guest": "Hf", "share": 0.4, "nitrogen": 0}, "what": "one periodic stack of amorphous Al₀.₆Hf₀.₄O₁.₇ and SiGe(001), with two interfaces", "formula": "Al30Hf20Ge44O101Si44", "method": "A stack is periodic, with two abrupt interfaces on SiGe(001), and has no native oxide, interlayer, hydrogen or fixed charge. The insulator has just enough extra anions to take the electrons of the faces' cut bonds. The channel is an unstrained, ordered cell of eight atoms, and not a random alloy. The insulator was melted and quenched between the faces by the learned potential PET-MAD, with every mass set to 25 u, under restraints that keep the channel whole, its back bonds free of anions, the anions apart and the film unpolarised. Then r²SCAN relaxed it for up to about eight steps at one k-point, with the channel's inner planes held, and lined up the two sides by the potentials at their atoms. The insulator's edges are medians over 6 cells of the glass alone, which PET-MAD quenched and r²SCAN relaxed. They are from PBE0 with 1/ε∞ of exact exchange, in one snapshot of PET-MAD's zero-point and 300 K vibrations. The channel's edges are HSE06's at r²SCAN's lattice, with the valence edge raised as spin–orbit coupling raises r²SCAN's. The code is our DFT code, but for the channel's lattice and spin–orbit shift and the glass's ε∞, which are VASP's.", "check_against_measurements": {"summary": "This method failed its check, against internal photoemission from one group on 12 channels and photoemission from seven groups on silicon. Between channels, a change in the insulator's conduction edge over the channel's valence edge was 0.68 eV off (root mean square), where 0.5 was allowed and predicting no change gives 0.70. A change of insulator was 0.69 eV off for electrons, against 0.64, and 0.87 for holes, against 0.92. Without silica, both were about twice as far off as predicting no change. Against internal photoemission, the conduction edges of insulators other than silica lay 0.5 eV too low on silicon, on average, and 0.5 eV too high on germanium. Barriers for holes were 0.7 eV too high on average, and Al₂O₃'s and HfO₂'s on silicon 0.9 to 2.3 eV too high. Nine of the alloy channels weren't compared, SiGe among them. The channel's gap, which the barrier for electrons subtracts, is unchecked, as are the density, the permittivity and the bonds.", "properties": {}}, "caveats": ["The potential feels no long-range field, and it sets where the ions near the interface end up, and so the interface's dipole. Melting eight pairs again in r²SCAN moved their mean barriers by up to 0.7 eV, and the standard errors leave that out.", "A stack has a gap if r²SCAN gives it over 0.3 eV at its one k-point. The others are averaged in, and the mean is unsound if they are the majority.", "By our own rule, a cell is partly crystallised if its cations' strongest Bragg peak is over half a perfect crystal's. Glassy ones have 0.15 to 0.4 of it, and some lie between.", "The hybrid's gaps of these glasses can miss those of real films by about 2 eV either way. Silica's is 9.9 eV against a measured 8.9 (Afanas'ev and Stesmans, 2000)."], "this_stack": {"electron_barrier_ev": 1.734, "hole_barrier_ev": 4.195, "r2scan_gap_at_one_k_point_ev": 0.464}, "mean_of_all_stacks": {"electron_barrier_ev": 2.112, "hole_barrier_ev": 3.82, "percent_with_a_gap": 100.0}, "partly_crystallised": false, "strongest_bragg_peak_of_the_cations": 0.224, "mean_atom_of_the_channel_faces": {"bonds_to_insulator_anions": 2.0, "bonds_to_insulator_cations": 0.0, "bonds_along_the_face": 0.0, "share_with_under_four_bonds": 0.062}, "largest_force_left_ev_angstrom": 0.035, "quench_ps": 14.1, "structure_from_learned_potential": {"lattice_angstrom": [[11.106, 0.0, 0.0], [0.0, 11.106, 0.0], [0.0, 0.0, 31.516]], "sites_fractional": [["Si", 0.9683, 0.9524, 0.4484], ["Ge", 0.2125, 0.2269, 0.4394], ["Si", 0.0327, 0.5143, 0.4395], ["Ge", 0.2445, 0.7278, 0.4334], ["Si", 0.5195, 0.007, 0.4445], ["Ge", 0.7218, 0.2278, 0.4453], ["Si", 0.5809, 0.5543, 0.4588], ["Ge", 0.7506, 0.7638, 0.4271], ["Si", 0.1236, 0.3743, 0.393], ["Ge", 0.3772, 0.1222, 0.4012], ["Si", 0.1151, 0.8731, 0.3978], ["Ge", 0.4007, 0.6112, 0.3963], ["Si", 0.6117, 0.3877, 0.4031], ["Ge", 0.8848, 0.1199, 0.4039], ["Si", 0.615, 0.8883, 0.3905], ["Ge", 0.8832, 0.6151, 0.3961], ["Si", 0.9987, 0.2465, 0.3537], ["Ge", 0.2461, 0.001, 0.3548], ["Si", 0.0016, 0.7475, 0.3522], ["Ge", 0.2538, 0.5035, 0.352], ["Si", 0.5013, 0.2531, 0.3556], ["Ge", 0.753, 0.0106, 0.3526], ["Si", 0.5016, 0.7504, 0.3509], ["Ge", 0.7449, 0.4947, 0.3542], ["Si", 0.1223, 0.125, 0.3083], ["Ge", 0.3778, 0.375, 0.3083], ["Si", 0.1223, 0.625, 0.3083], ["Ge", 0.3778, 0.875, 0.3083], ["Si", 0.6223, 0.125, 0.3083], ["Ge", 0.8778, 0.375, 0.3083], ["Si", 0.6223, 0.625, 0.3083], ["Ge", 0.8778, 0.875, 0.3083], ["Si", 0.0027, 0.0, 0.2643], ["Ge", 0.2472, 0.25, 0.2643], ["Si", 0.0027, 0.5, 0.2643], ["Ge", 0.2472, 0.75, 0.2643], ["Si", 0.5027, 0.0, 0.2643], ["Ge", 0.7472, 0.25, 0.2643], ["Si", 0.5027, 0.5, 0.2643], ["Ge", 0.7472, 0.75, 0.2643], ["Si", 0.1223, 0.375, 0.2202], ["Ge", 0.3778, 0.125, 0.2202], ["Si", 0.1223, 0.875, 0.2202], ["Ge", 0.3778, 0.625, 0.2202], ["Si", 0.6223, 0.375, 0.2202], ["Ge", 0.8778, 0.125, 0.2202], ["Si", 0.6223, 0.875, 0.2202], ["Ge", 0.8778, 0.625, 0.2202], ["Si", 0.0027, 0.25, 0.1762], ["Ge", 0.2472, 0.0, 0.1762], ["Si", 0.0027, 0.75, 0.1762], ["Ge", 0.2472, 0.5, 0.1762], ["Si", 0.5027, 0.25, 0.1762], ["Ge", 0.7472, 0.0, 0.1762], ["Si", 0.5027, 0.75, 0.1762], ["Ge", 0.7472, 0.5, 0.1762], ["Si", 0.1223, 0.125, 0.1321], ["Ge", 0.3778, 0.375, 0.1321], ["Si", 0.1223, 0.625, 0.1321], ["Ge", 0.3778, 0.875, 0.1321], ["Si", 0.6223, 0.125, 0.1321], ["Ge", 0.8778, 0.375, 0.1321], ["Si", 0.6223, 0.625, 0.1321], ["Ge", 0.8778, 0.875, 0.1321], ["Si", 0.0022, 0.0003, 0.0872], ["Ge", 0.2526, 0.2445, 0.0866], ["Si", 0.0025, 0.5042, 0.0908], ["Ge", 0.2486, 0.752, 0.0889], ["Si", 0.4999, 0.0051, 0.0856], ["Ge", 0.7509, 0.2427, 0.0891], ["Si", 0.5068, 0.4986, 0.0885], ["Ge", 0.7473, 0.7515, 0.0862], ["Si", 0.1221, 0.3778, 0.0501], ["Ge", 0.3819, 0.1322, 0.0356], ["Si", 0.1229, 0.8767, 0.0439], ["Ge", 0.3918, 0.6358, 0.0478], ["Si", 0.6281, 0.3689, 0.0468], ["Ge", 0.8816, 0.1239, 0.0427], ["Si", 0.6233, 0.8804, 0.0425], ["Ge", 0.8918, 0.6333, 0.0451], ["Si", 0.9916, 0.2735, 0.0056], ["Ge", 0.2549, 0.9771, 0.9933], ["Si", 0.0371, 0.731, 0.9993], ["Ge", 0.2411, 0.5211, 0.0123], ["Si", 0.5396, 0.2403, 0.9953], ["Ge", 0.7377, 0.0148, 0.9957], ["Si", 0.4827, 0.779, 0.0002], ["Ge", 0.7822, 0.478, 0.0097], ["O", 0.3218, 0.0831, 0.8313], ["O", 0.9028, 0.365, 0.8138], ["O", 0.4242, 0.9207, 0.8904], ["O", 0.2794, 0.3214, 0.4794], ["Al", 0.752, 0.8193, 0.5736], ["Al", 0.9918, 0.6849, 0.9053], ["Al", 0.4854, 0.2259, 0.5631], ["O", 0.2419, 0.1591, 0.8991], ["O", 0.348, 0.3083, 0.575], ["O", 0.0657, 0.54, 0.9043], ["O", 0.461, 0.5245, 0.8194], ["Al", 0.7777, 0.2145, 0.5555], ["O", 0.8239, 0.3341, 0.7036], ["Al", 0.4491, 0.7687, 0.9082], ["O", 0.9852, 0.2907, 0.6338], ["O", 0.513, 0.7077, 0.6307], ["O", 0.1388, 0.7401, 0.8847], ["O", 0.8339, 0.1337, 0.8378], ["Hf", 0.6848, 0.7359, 0.6584], ["O", 0.995, 0.0395, 0.9053], ["O", 0.3799, 0.2886, 0.8055], ["O", 0.0592, 0.2852, 0.8848], ["Hf", 0.9546, 0.1994, 0.69], ["O", 0.326, 0.1358, 0.6331], ["Hf", 0.9355, 0.4459, 0.6067], ["O", 0.5222, 0.3162, 0.5187], ["O", 0.0711, 0.2047, 0.9707], ["Hf", 0.4125, 0.3862, 0.687], ["O", 0.241, 0.0875, 0.7574], ["O", 0.3323, 0.7684, 0.7409], ["O", 0.7074, 0.5957, 0.7023], ["O", 0.8535, 0.8629, 0.4566], ["O", 0.7059, 0.4408, 0.7603], ["O", 0.5314, 0.7406, 0.9542], ["O", 0.9482, 0.2304, 0.7543], ["Al", 0.8639, 0.3821, 0.757], ["O", 0.7953, 0.3739, 0.5662], ["O", 0.4604, 0.5398, 0.4873], ["O", 0.3895, 0.2334, 0.7177], ["O", 0.6329, 0.2383, 0.5875], ["O", 0.0864, 0.7054, 0.7175], ["O", 0.2058, 0.9594, 0.9366], ["Al", 0.0848, 0.5396, 0.7828], ["Hf", 0.0026, 0.9831, 0.5561], ["Al", 0.5653, 0.9169, 0.8496], ["O", 0.5876, 0.4903, 0.5699], ["O", 0.7211, 0.6749, 0.5952], ["Al", 0.566, 0.6112, 0.8473], ["O", 0.8181, 0.3873, 0.9049], ["Hf", 0.187, 0.5651, 0.6811], ["Al", 0.2721, 0.6926, 0.5285], ["O", 0.4428, 0.0762, 0.5573], ["O", 0.365, 0.5681, 0.6927], ["Hf", 0.2776, 0.0837, 0.6933], ["O", 0.7453, 0.2574, 0.5024], ["O", 0.8242, 0.7118, 0.7633], ["O", 0.7773, 0.4635, 0.6381], ["Al", 0.311, 0.0397, 0.5891], ["Al", 0.0798, 0.8986, 0.9046], ["Al", 0.1436, 0.782, 0.8268], ["O", 0.1605, 0.7741, 0.5566], ["Al", 0.7129, 0.4393, 0.6896], ["Hf", 0.9567, 0.4212, 0.8725], ["O", 0.3677, 0.8632, 0.9886], ["O", 0.5107, 0.313, 0.9523], ["O", 0.4765, 0.9419, 0.487], ["O", 0.9409, 0.8342, 0.8752], ["Al", 0.6748, 0.177, 0.8373], ["O", 0.7366, 0.8696, 0.8412], ["O", 0.0252, 0.9939, 0.4933], ["Hf", 0.2353, 0.2674, 0.8453], ["Al", 0.4814, 0.9229, 0.5415], ["O", 0.1347, 0.8803, 0.781], ["O", 0.6311, 0.3232, 0.8495], ["O", 0.1276, 0.622, 0.4497], ["O", 0.4359, 0.0104, 0.7209], ["O", 0.1367, 0.4448, 0.8265], ["Hf", 0.4377, 0.4534, 0.9237], ["O", 0.5949, 0.1849, 0.7866], ["O", 0.989, 0.5806, 0.5647], ["O", 0.1319, 0.1838, 0.6767], ["O", 0.6237, 0.1036, 0.4565], ["O", 0.5072, 0.9487, 0.7977], ["O", 0.0289, 0.5641, 0.6455], ["O", 0.2269, 0.6945, 0.6345], ["Hf", 0.0585, 0.7199, 0.6016], ["Hf", 0.5486, 0.3676, 0.797], ["Hf", 0.8389, 0.726, 0.8281], ["O", 0.5416, 0.7587, 0.8621], ["Hf", 0.8208, 0.9884, 0.8837], ["O", 0.014, 0.8897, 0.6191], ["O", 0.0014, 0.4526, 0.4845], ["Al", 0.5653, 0.6553, 0.5766], ["O", 0.4014, 0.6687, 0.5625], ["Hf", 0.3746, 0.5935, 0.7624], ["O", 0.323, 0.4668, 0.9692], ["O", 0.8929, 0.3715, 0.9898], ["Hf", 0.3644, 0.4162, 0.5191], ["O", 0.2963, 0.7726, 0.4833], ["O", 0.8733, 0.7604, 0.678], ["O", 0.3106, 0.4042, 0.8826], ["O", 0.3658, 0.6314, 0.9034], ["O", 0.9571, 0.5169, 0.7463], ["Al", 0.366, 0.7447, 0.6114], ["O", 0.0957, 0.1547, 0.8196], ["O", 0.5899, 0.5331, 0.8956], ["O", 0.6272, 0.8453, 0.702], ["O", 0.6003, 0.8225, 0.5534], ["O", 0.2417, 0.3977, 0.6557], ["Al", 0.0891, 0.1629, 0.9187], ["O", 0.2022, 0.9263, 0.6889], ["Al", 0.66, 0.3945, 0.6079], ["O", 0.6939, 0.4958, 0.4839], ["O", 0.2251, 0.5399, 0.5281], ["O", 0.5435, 0.6817, 0.7629], ["O", 0.2559, 0.6661, 0.816], ["Al", 0.9275, 0.6727, 0.7213], ["O", 0.6302, 0.1313, 0.9847], ["Hf", 0.498, 0.8545, 0.7425], ["O", 0.8933, 0.8395, 0.5523], ["O", 0.0017, 0.7808, 0.9512], ["O", 0.7027, 0.6088, 0.8194], ["Al", 0.0772, 0.485, 0.531], ["O", 0.3675, 0.8906, 0.587], ["O", 0.8785, 0.1029, 0.5662], ["Al", 0.6895, 0.6105, 0.7598], ["O", 0.8955, 0.0401, 0.6822], ["O", 0.7731, 0.9701, 0.9431], ["Al", 0.1804, 0.0252, 0.8041], ["Al", 0.1844, 0.8278, 0.7299], ["O", 0.6241, 0.6945, 0.455], ["O", 0.0881, 0.3699, 0.5704], ["O", 0.7233, 0.5534, 0.9662], ["Al", 0.8892, 0.9079, 0.6538], ["O", 0.2051, 0.5193, 0.7466], ["O", 0.1391, 0.63, 0.9899], ["Hf", 0.2232, 0.5688, 0.8706], ["Hf", 0.1763, 0.2606, 0.614], ["Al", 0.9506, 0.2079, 0.8093], ["O", 0.1705, 0.9349, 0.8551], ["O", 0.1604, 0.0862, 0.5782], ["Al", 0.7393, 0.5187, 0.9137], ["O", 0.8522, 0.6177, 0.8856], ["O", 0.0213, 0.6685, 0.8142], ["O", 0.4731, 0.4447, 0.7429], ["O", 0.7529, 0.8887, 0.625], ["Hf", 0.4221, 0.1203, 0.7748], ["Al", 0.6653, 0.3975, 0.5239], ["O", 0.6372, 0.0524, 0.8693], ["O", 0.5788, 0.3875, 0.6604], ["Al", 0.2961, 0.0116, 0.8845]]}, "structure_after_r2scan": {"lattice_angstrom": [[11.106, 0.0, 0.0], [0.0, 11.106, 0.0], [0.0, 0.0, 31.516]], "sites_fractional": [["Si", 0.9621, 0.9515, 0.4468], ["Ge", 0.193, 0.2101, 0.4455], ["Si", 0.0324, 0.5107, 0.4388], ["Ge", 0.2379, 0.731, 0.4354], ["Si", 0.5129, 0.009, 0.4417], ["Ge", 0.7176, 0.2265, 0.4447], ["Si", 0.5752, 0.5456, 0.458], ["Ge", 0.7452, 0.7595, 0.4254], ["Si", 0.1268, 0.3666, 0.3956], ["Ge", 0.3682, 0.1311, 0.403], ["Si", 0.1134, 0.875, 0.3969], ["Ge", 0.383, 0.6211, 0.3927], ["Si", 0.6098, 0.3863, 0.4006], ["Ge", 0.8826, 0.1211, 0.4025], ["Si", 0.6123, 0.8871, 0.3902], ["Ge", 0.8816, 0.6127, 0.3967], ["Si", 0.9999, 0.2485, 0.3535], ["Ge", 0.2478, 0.0024, 0.3549], ["Si", 0.0005, 0.7453, 0.3526], ["Ge", 0.2466, 0.4953, 0.3521], ["Si", 0.4968, 0.2485, 0.3555], ["Ge", 0.751, 0.0085, 0.3523], ["Si", 0.5022, 0.7499, 0.3502], ["Ge", 0.7445, 0.4946, 0.3535], ["Si", 0.1223, 0.125, 0.3083], ["Ge", 0.3778, 0.375, 0.3083], ["Si", 0.1223, 0.625, 0.3083], ["Ge", 0.3778, 0.875, 0.3083], ["Si", 0.6223, 0.125, 0.3083], ["Ge", 0.8778, 0.375, 0.3083], ["Si", 0.6223, 0.625, 0.3083], ["Ge", 0.8778, 0.875, 0.3083], ["Si", 0.0027, 0.0, 0.2643], ["Ge", 0.2472, 0.25, 0.2643], ["Si", 0.0027, 0.5, 0.2643], ["Ge", 0.2472, 0.75, 0.2643], ["Si", 0.5027, 0.0, 0.2643], ["Ge", 0.7472, 0.25, 0.2643], ["Si", 0.5027, 0.5, 0.2643], ["Ge", 0.7472, 0.75, 0.2643], ["Si", 0.1223, 0.375, 0.2202], ["Ge", 0.3778, 0.125, 0.2202], ["Si", 0.1223, 0.875, 0.2202], ["Ge", 0.3778, 0.625, 0.2202], ["Si", 0.6223, 0.375, 0.2202], ["Ge", 0.8778, 0.125, 0.2202], ["Si", 0.6223, 0.875, 0.2202], ["Ge", 0.8778, 0.625, 0.2202], ["Si", 0.0027, 0.25, 0.1762], ["Ge", 0.2472, 0.0, 0.1762], ["Si", 0.0027, 0.75, 0.1762], ["Ge", 0.2472, 0.5, 0.1762], ["Si", 0.5027, 0.25, 0.1762], ["Ge", 0.7472, 0.0, 0.1762], ["Si", 0.5027, 0.75, 0.1762], ["Ge", 0.7472, 0.5, 0.1762], ["Si", 0.1223, 0.125, 0.1321], ["Ge", 0.3778, 0.375, 0.1321], ["Si", 0.1223, 0.625, 0.1321], ["Ge", 0.3778, 0.875, 0.1321], ["Si", 0.6223, 0.125, 0.1321], ["Ge", 0.8778, 0.375, 0.1321], ["Si", 0.6223, 0.625, 0.1321], ["Ge", 0.8778, 0.875, 0.1321], ["Si", 0.0015, 0.9997, 0.0873], ["Ge", 0.2521, 0.2442, 0.0866], ["Si", 0.0029, 0.5034, 0.0908], ["Ge", 0.2492, 0.7508, 0.0888], ["Si", 0.4988, 0.0038, 0.0851], ["Ge", 0.7503, 0.2423, 0.089], ["Si", 0.5065, 0.4976, 0.0886], ["Ge", 0.7475, 0.7508, 0.0866], ["Si", 0.1202, 0.375, 0.0495], ["Ge", 0.378, 0.1293, 0.0344], ["Si", 0.1198, 0.8726, 0.0436], ["Ge", 0.3893, 0.6311, 0.0467], ["Si", 0.626, 0.3671, 0.046], ["Ge", 0.879, 0.1212, 0.0422], ["Si", 0.6208, 0.8762, 0.042], ["Ge", 0.8885, 0.6299, 0.0446], ["Si", 0.9889, 0.2709, 0.0054], ["Ge", 0.2547, 0.9675, 0.9936], ["Si", 0.0351, 0.7258, 0.9995], ["Ge", 0.2371, 0.5173, 0.0117], ["Si", 0.5372, 0.2353, 0.9958], ["Ge", 0.7324, 0.0117, 0.9961], ["Si", 0.4813, 0.7731, 0.9995], ["Ge", 0.7815, 0.473, 0.0091], ["O", 0.3127, 0.0715, 0.8315], ["O", 0.8947, 0.3557, 0.8132], ["O", 0.4172, 0.9116, 0.8902], ["O", 0.2649, 0.3143, 0.4837], ["Al", 0.7334, 0.8142, 0.5724], ["Al", 0.9828, 0.6732, 0.9058], ["Al", 0.4729, 0.2173, 0.5623], ["O", 0.2325, 0.1491, 0.8987], ["O", 0.338, 0.3001, 0.5759], ["O", 0.0567, 0.5283, 0.9045], ["O", 0.453, 0.5142, 0.8195], ["Al", 0.7662, 0.209, 0.555], ["O", 0.8154, 0.3265, 0.7025], ["Al", 0.4418, 0.7598, 0.9091], ["O", 0.9739, 0.2802, 0.634], ["O", 0.5012, 0.6984, 0.6301], ["O", 0.1288, 0.7285, 0.8849], ["O", 0.8246, 0.1234, 0.8377], ["Hf", 0.6737, 0.7242, 0.6576], ["O", 0.9873, 0.0285, 0.9055], ["O", 0.369, 0.2773, 0.8046], ["O", 0.0478, 0.2722, 0.8838], ["Hf", 0.9432, 0.1885, 0.69], ["O", 0.3132, 0.123, 0.6331], ["Hf", 0.9237, 0.4365, 0.6077], ["O", 0.5111, 0.3085, 0.5183], ["O", 0.066, 0.2005, 0.9701], ["Hf", 0.4019, 0.3736, 0.6873], ["O", 0.2321, 0.0752, 0.7578], ["O", 0.3233, 0.7581, 0.741], ["O", 0.6951, 0.5861, 0.7024], ["O", 0.8485, 0.861, 0.4535], ["O", 0.6957, 0.4299, 0.7598], ["O", 0.5294, 0.7292, 0.9538], ["O", 0.934, 0.2177, 0.7543], ["Al", 0.8544, 0.3712, 0.7565], ["O", 0.7831, 0.3676, 0.5666], ["O", 0.4493, 0.5288, 0.4834], ["O", 0.3801, 0.2203, 0.7172], ["O", 0.6212, 0.2306, 0.5864], ["O", 0.0768, 0.6961, 0.7178], ["O", 0.1991, 0.9503, 0.9369], ["Al", 0.0742, 0.5295, 0.7832], ["Hf", 0.986, 0.9749, 0.5547], ["Al", 0.557, 0.9056, 0.8499], ["O", 0.5738, 0.4819, 0.5701], ["O", 0.7076, 0.668, 0.5935], ["Al", 0.5573, 0.6011, 0.8478], ["O", 0.8076, 0.3747, 0.9036], ["Hf", 0.1782, 0.5521, 0.6819], ["Al", 0.2584, 0.6843, 0.5293], ["O", 0.4286, 0.0673, 0.5564], ["O", 0.3552, 0.5571, 0.6932], ["Hf", 0.2666, 0.0724, 0.6936], ["O", 0.7359, 0.2541, 0.5019], ["O", 0.8148, 0.7011, 0.763], ["O", 0.7636, 0.4583, 0.638], ["Al", 0.2977, 0.0303, 0.5884], ["Al", 0.0713, 0.8868, 0.9062], ["Al", 0.1344, 0.7716, 0.8276], ["O", 0.1445, 0.7626, 0.5569], ["Al", 0.7013, 0.4297, 0.6899], ["Hf", 0.9477, 0.4106, 0.8725], ["O", 0.3676, 0.8563, 0.9844], ["O", 0.5048, 0.3068, 0.9525], ["O", 0.4717, 0.9431, 0.4846], ["O", 0.9319, 0.8234, 0.875], ["Al", 0.6652, 0.1654, 0.8375], ["O", 0.7275, 0.8581, 0.8413], ["O", 0.0158, 0.9878, 0.4926], ["Hf", 0.2261, 0.2568, 0.8453], ["Al", 0.4649, 0.915, 0.5385], ["O", 0.1263, 0.8696, 0.7817], ["O", 0.6186, 0.3106, 0.85], ["O", 0.1253, 0.6206, 0.4491], ["O", 0.4247, 0.9978, 0.721], ["O", 0.1269, 0.4347, 0.8266], ["Hf", 0.4297, 0.4434, 0.9233], ["O", 0.585, 0.1743, 0.7865], ["O", 0.9784, 0.5713, 0.5662], ["O", 0.1202, 0.1737, 0.6779], ["O", 0.6216, 0.1016, 0.4531], ["O", 0.4998, 0.9374, 0.7978], ["O", 0.018, 0.552, 0.6471], ["O", 0.2178, 0.6824, 0.6348], ["Hf", 0.0509, 0.7072, 0.6037], ["Hf", 0.5373, 0.3562, 0.7975], ["Hf", 0.8303, 0.7158, 0.8282], ["O", 0.5317, 0.7482, 0.8621], ["Hf", 0.8127, 0.9779, 0.8842], ["O", 0.9967, 0.876, 0.6167], ["O", 0.9943, 0.4519, 0.4838], ["Al", 0.5521, 0.6472, 0.576], ["O", 0.388, 0.6562, 0.5627], ["Hf", 0.3656, 0.5835, 0.7628], ["O", 0.3124, 0.4597, 0.9672], ["O", 0.8915, 0.3679, 0.9877], ["Hf", 0.3541, 0.4118, 0.5199], ["O", 0.2911, 0.7697, 0.4858], ["O", 0.8629, 0.7497, 0.6776], ["O", 0.303, 0.3928, 0.8819], ["O", 0.3585, 0.6227, 0.9029], ["O", 0.9482, 0.5063, 0.746], ["Al", 0.3548, 0.7359, 0.6112], ["O", 0.0867, 0.1452, 0.8184], ["O", 0.5829, 0.523, 0.8956], ["O", 0.6127, 0.8335, 0.7004], ["O", 0.5815, 0.8138, 0.5523], ["O", 0.2312, 0.3863, 0.6565], ["Al", 0.0803, 0.1531, 0.9189], ["O", 0.1923, 0.9144, 0.6888], ["Al", 0.6478, 0.3863, 0.6081], ["O", 0.685, 0.4947, 0.4863], ["O", 0.212, 0.5328, 0.5285], ["O", 0.5343, 0.6702, 0.7626], ["O", 0.2474, 0.6556, 0.8166], ["Al", 0.9188, 0.6625, 0.7212], ["O", 0.63, 0.1301, 0.9826], ["Hf", 0.4888, 0.8434, 0.7428], ["O", 0.8671, 0.845, 0.548], ["O", 0.9956, 0.7733, 0.9509], ["O", 0.6932, 0.5988, 0.8192], ["Al", 0.0656, 0.4756, 0.5316], ["O", 0.3516, 0.8799, 0.5848], ["O", 0.8684, 0.1, 0.5659], ["Al", 0.6806, 0.6003, 0.76], ["O", 0.8851, 0.0298, 0.6806], ["O", 0.7661, 0.9618, 0.9433], ["Al", 0.1716, 0.0144, 0.8048], ["Al", 0.1754, 0.8173, 0.7306], ["O", 0.6141, 0.6848, 0.45], ["O", 0.0752, 0.3602, 0.5707], ["O", 0.7265, 0.5495, 0.965], ["Al", 0.8759, 0.8968, 0.6529], ["O", 0.1952, 0.51, 0.7473], ["O", 0.1371, 0.6267, 0.988], ["Hf", 0.2148, 0.5583, 0.8712], ["Hf", 0.1628, 0.2492, 0.6141], ["Al", 0.941, 0.198, 0.8095], ["O", 0.162, 0.9239, 0.8558], ["O", 0.1471, 0.079, 0.5785], ["Al", 0.7319, 0.5073, 0.9134], ["O", 0.8449, 0.6054, 0.8845], ["O", 0.0127, 0.6587, 0.8136], ["O", 0.4612, 0.432, 0.7431], ["O", 0.7393, 0.8781, 0.6247], ["Hf", 0.4131, 0.1069, 0.775], ["Al", 0.6525, 0.3913, 0.5243], ["O", 0.629, 0.0408, 0.8692], ["O", 0.5679, 0.3757, 0.6604], ["Al", 0.287, 0.0005, 0.8854]]}, "definitions": "The barrier for holes is the channel's valence edge less the insulator's, and that for electrons is the insulator's conduction edge less the channel's. By our own rule, the glass's valence edge passes over one filled level for every 20 anions, which in oxides usually puts it 0.2 to 0.7 eV under the highest, and with nitrogen can put it further. Its conduction edge passes over up to as many empty levels that are spread over fewer than ten atoms.", "run_times": ["r²SCAN and HSE06 on the channel's crystal in our DFT code (8 atoms): 40 s on 16 vCPUs (AMD EPYC).", "melt, quench and vibrations of the glass with PET-MAD, 6 runs (108 atoms): 1,012 to 2,528 s each on 4 vCPUs (AMD EPYC, Intel Xeon).", "r²SCAN relaxation of the glass in our DFT code, 6 runs (108 atoms): 90 to 277 s each on 16 vCPUs (AMD EPYC, Intel Xeon).", "levels of the glass in our DFT code, once with HSE06 and twice with dielectric-dependent PBE0, 6 runs (108 atoms): 257 to 540 s each on 16 vCPUs (AMD EPYC, Intel Xeon).", "melt and quench of the insulator on the channel with PET-MAD, 10 runs (239 atoms): 541 to 3,159 s each on 16 vCPUs (AMD EPYC, Intel Xeon).", "r²SCAN relaxation of the stack in our DFT code, 10 runs (239 atoms): 146 to 323 s each on 16 vCPUs (AMD EPYC, Intel Xeon)."]}